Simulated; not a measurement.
{"material": "amorphous In₀.₆Y₀.₄O₀.₉₁N₀.₃₉ on GaAs", "family": "amorphous insulators on silicon, germanium and other cubic channels", "design": {"channel": "GaAs", "host": "In", "guest": "Y", "share": 0.4, "nitrogen": 0.3}, "what": "one cell of amorphous In₀.₆Y₀.₄O₀.₉₁N₀.₃₉", "formula": "In30Y20N20O45", "method": "Quenched from the melt with the learned potential PET-MAD, which also gave the vibrations, and relaxed with its cell in r²SCAN (our DFT code). The gap with vibrations is from one snapshot, so its difference from the gap at rest is noisy. A gap is at Γ. It passes over one filled level for every 20 anions, and up to as many empty ones that are spread over fewer than ten atoms. The optical permittivity is from r²SCAN in VASP.", "check_against_measurements": {"summary": "This method failed its check, against internal photoemission from one group on 12 channels and photoemission from seven groups on silicon. Between channels, a change in the insulator's conduction edge over the channel's valence edge was 0.68 eV off (root mean square), where 0.5 was allowed and predicting no change gives 0.70. A change of insulator was 0.69 eV off for electrons, against 0.64, and 0.87 for holes, against 0.92. Without silica, both were about twice as far off as predicting no change. Against internal photoemission, the conduction edges of insulators other than silica lay 0.5 eV too low on silicon, on average, and 0.5 eV too high on germanium. Barriers for holes were 0.7 eV too high on average, and Al₂O₃'s and HfO₂'s on silicon 0.9 to 2.3 eV too high. Nine of the alloy channels weren't compared, SiGe among them. The channel's gap, which the barrier for electrons subtracts, is unchecked, as are the density, the permittivity and the bonds.", "properties": {}}, "caveats": ["By our own rule, a cell is partly crystallised if its cations' strongest Bragg peak is over half a perfect crystal's. Glassy ones have 0.15 to 0.4 of it, and some lie between.", "The hybrid's gaps of these glasses can miss those of real films by about 2 eV either way. Silica's is 9.9 eV against a measured 8.9 (Afanas'ev and Stesmans, 2000)."], "quench_ps": 13.8, "partly_crystallised": false, "density_g_cm3": 5.844, "optical_permittivity_zz": 5.112, "gap_ev": {"r2scan": 1.324, "hse06": 2.041, "dielectric_dependent_pbe0": 2.357, "dielectric_dependent_pbe0_with_vibrations": 2.149}, "cations": {"In": {"anions_around": 4.633, "median_bond_angstrom": 2.164}, "Y": {"anions_around": 6.0, "median_bond_angstrom": 2.317}}, "largest_force_left_ev_angstrom": 0.06, "structure_from_learned_potential": {"lattice_angstrom": [[12.109, 0.0, 0.0], [0.0, 12.109, 0.0], [0.0, 0.0, 12.109]], "sites_fractional": [["Y", 0.862, 0.4819, 0.5218], ["In", 0.4395, 0.8834, 0.8112], ["In", 0.8867, 0.7319, 0.9881], ["In", 0.7801, 0.9855, 0.407], ["In", 0.6875, 0.9733, 0.1078], ["O", 0.6362, 0.6415, 0.6216], ["O", 0.6045, 0.2448, 0.2796], ["N", 0.2427, 0.3112, 0.7166], ["In", 0.3208, 0.5766, 0.3798], ["Y", 0.9034, 0.4783, 0.916], ["O", 0.8543, 0.0187, 0.8525], ["N", 0.5153, 0.0174, 0.1032], ["In", 0.4133, 0.6246, 0.8115], ["O", 0.0741, 0.4029, 0.8884], ["O", 0.9717, 0.4802, 0.3706], ["O", 0.0915, 0.1779, 0.883], ["O", 0.6284, 0.0795, 0.4489], ["O", 0.231, 0.9592, 0.162], ["O", 0.2198, 0.007, 0.4131], ["In", 0.1569, 0.5535, 0.8619], ["O", 0.3134, 0.9098, 0.9381], ["In", 0.9682, 0.6765, 0.7108], ["In", 0.7943, 0.7044, 0.2676], ["In", 0.3864, 0.8961, 0.094], ["Y", 0.9761, 0.9517, 0.7254], ["Y", 0.1636, 0.0431, 0.9748], ["Y", 0.9261, 0.1583, 0.2509], ["N", 0.262, 0.4322, 0.4643], ["O", 0.0231, 0.8155, 0.0652], ["In", 0.0389, 0.9301, 0.1951], ["O", 0.4183, 0.235, 0.8551], ["Y", 0.4786, 0.7366, 0.5552], ["In", 0.8763, 0.477, 0.2326], ["O", 0.3429, 0.3789, 0.0621], ["O", 0.6718, 0.9423, 0.2753], ["N", 0.4036, 0.5763, 0.6417], ["N", 0.3624, 0.8531, 0.6561], ["Y", 0.6076, 0.0316, 0.6276], ["N", 0.5724, 0.0045, 0.8251], ["Y", 0.4878, 0.4057, 0.9315], ["O", 0.8037, 0.9758, 0.5876], ["In", 0.6104, 0.6842, 0.0256], ["N", 0.8092, 0.7776, 0.7694], ["In", 0.717, 0.2687, 0.1026], ["In", 0.0004, 0.8168, 0.441], ["N", 0.0051, 0.6507, 0.879], ["O", 0.2688, 0.1674, 0.0486], ["O", 0.749, 0.5309, 0.3444], ["N", 0.3726, 0.7475, 0.1867], ["In", 0.5532, 0.4833, 0.6145], ["In", 0.5179, 0.7908, 0.2873], ["O", 0.1331, 0.5717, 0.6804], ["O", 0.831, 0.4925, 0.7554], ["O", 0.5924, 0.4538, 0.7878], ["O", 0.8349, 0.1934, 0.4288], ["O", 0.6964, 0.1923, 0.6398], ["In", 0.5112, 0.1184, 0.9526], ["Y", 0.2179, 0.1318, 0.2182], ["O", 0.5043, 0.548, 0.0391], ["O", 0.4959, 0.6462, 0.398], ["N", 0.0298, 0.1061, 0.6234], ["O", 0.8872, 0.2385, 0.7642], ["O", 0.7567, 0.6039, 0.9568], ["N", 0.5429, 0.7311, 0.8631], ["N", 0.4258, 0.9163, 0.3701], ["Y", 0.2397, 0.3026, 0.9254], ["Y", 0.5244, 0.0665, 0.3012], ["O", 0.0892, 0.2103, 0.335], ["In", 0.4603, 0.3048, 0.1724], ["In", 0.8621, 0.1509, 0.6016], ["In", 0.2676, 0.8393, 0.3157], ["N", 0.0963, 0.7942, 0.2969], ["O", 0.7946, 0.1104, 0.1017], ["O", 0.3763, 0.1991, 0.2949], ["Y", 0.7597, 0.7812, 0.5844], ["O", 0.9965, 0.364, 0.5693], ["O", 0.7049, 0.404, 0.5689], ["In", 0.0704, 0.0732, 0.4616], ["Y", 0.0603, 0.2737, 0.7183], ["In", 0.0863, 0.659, 0.1842], ["Y", 0.2135, 0.7383, 0.6343], ["O", 0.0937, 0.9252, 0.8508], ["N", 0.4409, 0.4501, 0.2793], ["O", 0.8835, 0.6447, 0.5674], ["Y", 0.1578, 0.7858, 0.9391], ["O", 0.285, 0.7235, 0.4649], ["N", 0.9116, 0.6277, 0.1532], ["N", 0.0437, 0.8154, 0.6099], ["O", 0.8066, 0.3212, 0.9513], ["O", 0.8226, 0.7997, 0.4054], ["O", 0.2067, 0.5509, 0.2514], ["N", 0.0394, 0.0906, 0.1156], ["In", 0.3919, 0.3345, 0.4085], ["In", 0.388, 0.2325, 0.6815], ["In", 0.6989, 0.6296, 0.7889], ["Y", 0.9118, 0.1602, 0.9407], ["N", 0.5642, 0.2703, 0.0335], ["O", 0.2563, 0.7026, 0.815], ["O", 0.491, 0.3218, 0.551], ["O", 0.3231, 0.4867, 0.8765], ["N", 0.952, 0.9899, 0.3537], ["N", 0.6358, 0.6935, 0.2006], ["O", 0.6028, 0.8635, 0.5667], ["In", 0.7207, 0.9073, 0.8489], ["In", 0.2669, 0.4634, 0.6371], ["O", 0.4371, 0.0957, 0.6002], ["O", 0.1843, 0.6269, 0.0353], ["In", 0.3506, 0.9683, 0.5242], ["Y", 0.6664, 0.2571, 0.4568], ["In", 0.5853, 0.5426, 0.2856], ["Y", 0.0942, 0.3708, 0.422], ["Y", 0.736, 0.3349, 0.7528], ["Y", 0.3333, 0.5568, 0.1139], ["O", 0.855, 0.3176, 0.1912], ["O", 0.7429, 0.8391, 0.0152]]}, "structure_after_r2scan": {"lattice_angstrom": [[12.056, 0.14, -0.046], [0.14, 12.43, -0.18], [-0.046, -0.18, 11.804]], "sites_fractional": [["Y", 0.8578, 0.4786, 0.5307], ["In", 0.4444, 0.8858, 0.8078], ["In", 0.8856, 0.7554, 0.9536], ["In", 0.7768, 0.9702, 0.4025], ["In", 0.6873, 0.9837, 0.1064], ["O", 0.6461, 0.6397, 0.6181], ["O", 0.6053, 0.2397, 0.2737], ["N", 0.2185, 0.3012, 0.6592], ["In", 0.3192, 0.5814, 0.3923], ["Y", 0.8997, 0.4926, 0.9384], ["O", 0.856, 0.0163, 0.8656], ["N", 0.5153, 0.0337, 0.0994], ["In", 0.4218, 0.6247, 0.8223], ["O", 0.0719, 0.4071, 0.8957], ["O", 0.9842, 0.4516, 0.3939], ["O", 0.0909, 0.1828, 0.8982], ["O", 0.6354, 0.0775, 0.4422], ["O", 0.2299, 0.955, 0.1482], ["O", 0.217, 0.0097, 0.4082], ["In", 0.1546, 0.5556, 0.8637], ["O", 0.3218, 0.9211, 0.9337], ["In", 0.9838, 0.6739, 0.7014], ["In", 0.8021, 0.6836, 0.254], ["In", 0.3977, 0.9092, 0.0935], ["Y", 0.9767, 0.9471, 0.7333], ["Y", 0.1711, 0.0489, 0.9798], ["Y", 0.9233, 0.1598, 0.2666], ["N", 0.2604, 0.4424, 0.4631], ["O", 0.0128, 0.8056, 0.0658], ["In", 0.032, 0.9305, 0.1908], ["O", 0.3935, 0.2318, 0.8473], ["Y", 0.487, 0.7332, 0.5604], ["In", 0.898, 0.4596, 0.2483], ["O", 0.3379, 0.3939, 0.0572], ["O", 0.6635, 0.9325, 0.2695], ["N", 0.4093, 0.5792, 0.6429], ["N", 0.3661, 0.856, 0.6514], ["Y", 0.6061, 0.031, 0.621], ["N", 0.5697, 0.0095, 0.8183], ["Y", 0.4733, 0.3981, 0.9167], ["O", 0.8024, 0.9701, 0.5897], ["In", 0.6048, 0.694, 0.0211], ["N", 0.8173, 0.7874, 0.7738], ["In", 0.7082, 0.2717, 0.1127], ["In", 0.0041, 0.8186, 0.4359], ["N", 0.0036, 0.6477, 0.8738], ["O", 0.2693, 0.1777, 0.0674], ["O", 0.7593, 0.5295, 0.3457], ["N", 0.3857, 0.7555, 0.1642], ["In", 0.5544, 0.4804, 0.6144], ["In", 0.5261, 0.7924, 0.2843], ["O", 0.1418, 0.5777, 0.6756], ["O", 0.8202, 0.4949, 0.7666], ["O", 0.5827, 0.4355, 0.7827], ["O", 0.8378, 0.1962, 0.4382], ["O", 0.6902, 0.1907, 0.6443], ["In", 0.5058, 0.1247, 0.9441], ["Y", 0.2142, 0.1204, 0.2372], ["O", 0.4829, 0.5655, 0.9878], ["O", 0.4953, 0.6506, 0.3937], ["N", 0.0251, 0.0984, 0.637], ["O", 0.8799, 0.2256, 0.7796], ["O", 0.7591, 0.6234, 0.9583], ["N", 0.5513, 0.7421, 0.8532], ["N", 0.4213, 0.9205, 0.3505], ["Y", 0.2289, 0.3049, 0.9412], ["Y", 0.5201, 0.0711, 0.3004], ["O", 0.0879, 0.2034, 0.3555], ["In", 0.4477, 0.2992, 0.1641], ["In", 0.8566, 0.1434, 0.6098], ["In", 0.2706, 0.8309, 0.3005], ["N", 0.0986, 0.7977, 0.2881], ["O", 0.7904, 0.116, 0.1082], ["O", 0.3737, 0.204, 0.2969], ["Y", 0.7675, 0.78, 0.5797], ["O", 0.9741, 0.3597, 0.6001], ["O", 0.7019, 0.4008, 0.5649], ["In", 0.0677, 0.0656, 0.472], ["Y", 0.0509, 0.2688, 0.7352], ["In", 0.081, 0.6591, 0.1769], ["Y", 0.2217, 0.7411, 0.6369], ["O", 0.0958, 0.921, 0.8653], ["N", 0.4489, 0.4497, 0.2716], ["O", 0.8859, 0.6417, 0.5651], ["Y", 0.1765, 0.7928, 0.9553], ["O", 0.2908, 0.7348, 0.4636], ["N", 0.9213, 0.5927, 0.1474], ["N", 0.0477, 0.8144, 0.609], ["O", 0.8062, 0.3333, 0.9641], ["O", 0.8273, 0.7902, 0.394], ["O", 0.219, 0.5804, 0.2512], ["N", 0.0407, 0.089, 0.1242], ["In", 0.391, 0.3451, 0.4045], ["In", 0.3729, 0.2274, 0.6649], ["In", 0.7097, 0.6395, 0.7854], ["Y", 0.9079, 0.161, 0.9553], ["N", 0.5591, 0.2733, 0.0243], ["O", 0.2652, 0.7051, 0.8232], ["O", 0.4881, 0.3195, 0.5488], ["O", 0.3099, 0.4672, 0.8401], ["N", 0.9478, 0.9853, 0.3575], ["N", 0.6369, 0.681, 0.1969], ["O", 0.6076, 0.8605, 0.5535], ["In", 0.7171, 0.9162, 0.8461], ["In", 0.2757, 0.4642, 0.6469], ["O", 0.4351, 0.0918, 0.5874], ["O", 0.1907, 0.6269, 0.0316], ["In", 0.3518, 0.9608, 0.5144], ["Y", 0.6663, 0.2534, 0.4585], ["In", 0.5919, 0.5395, 0.2923], ["Y", 0.1022, 0.3482, 0.471], ["Y", 0.7396, 0.3375, 0.763], ["Y", 0.3427, 0.5692, 0.1188], ["O", 0.8505, 0.3103, 0.2049], ["O", 0.7373, 0.8486, 0.0134]]}, "run_times": ["r²SCAN and HSE06 on the channel's crystal in our DFT code (8 atoms): 46 s on 16 vCPUs (Intel Xeon).", "melt, quench and vibrations of the glass with PET-MAD, 6 runs (115 atoms): 1,806 to 2,741 s each on 4 vCPUs (AMD EPYC).", "r²SCAN relaxation of the glass in our DFT code, 6 runs (115 atoms): 207 to 934 s each on 16 vCPUs (AMD EPYC, Intel Xeon).", "levels of the glass in our DFT code, once with HSE06 and twice with dielectric-dependent PBE0, 6 runs (115 atoms): 429 to 728 s each on 16 vCPUs (AMD EPYC, Intel Xeon).", "melt and quench of the insulator on the channel with PET-MAD, 10 runs (241 atoms): 912 to 1,546 s each on 16 vCPUs (AMD EPYC).", "r²SCAN relaxation of the stack in our DFT code, 10 runs (241 atoms): 264 to 825 s each on 16 vCPUs (AMD EPYC, Intel Xeon)."]}